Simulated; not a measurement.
{"formula": "AgAuS4", "space_group": "P2/c", "property": "refractive index and optical absorption", "method": {"name": "r²SCAN by independent particles, moved to HSE06's gap, without excitons, local fields, phonons or spin–orbit coupling", "program": "dft", "known_error": "In our tests on 54 crystals with direct gaps over 1.2 eV, it missed the refractive index measured below the gap by 3% on average, while Abbe numbers were about a quarter too high, and absorption near the edge was often only half the measured."}, "notes": ["Local fields, which are strong in a molecule or a molecular ion, would lower the index most along its bonds, and can halve the birefringence. If p, d or f levels of Au form a band edge, spin–orbit coupling mixes them, which can brighten a weak or forbidden transition, though not one that parity forbids.", "The onsets share the error of HSE06's gap. In our tests on 80 compounds of Cu or Ag, HSE06 missed the measured gap by 0.35 eV on average, and was usually too narrow.", "Coordinates of k are in the reciprocal axes of the conventional cell.", "The remaining notes are on the crystal's structure and ground state.", "r²SCAN puts Cu's and Ag's filled d levels too high, so such a compound's gap is typically 0.6 to 1.1 eV too narrow, and can close."], "structure": {"cell": {"a": 8.051, "b": 4.242, "c": 8.661, "beta": 121.95}, "sites": [["Ag", "2e", 0, 0.0151, 0.25], ["Au", "2b", 0.5, 0.5, 0], ["S", "4g", 0.2184, 0.4264, 0.2014], ["S", "4g", 0.2973, 0.1612, 0.0512]], "relaxed_in": "r²SCAN", "starting_structure": "a calculated one from the Open Quantum Materials Database"}, "values": {"refractive_index_at_long_wavelengths": 3.33, "electronic_permittivity": 11.1, "refractive_index_at_589_nm": 3.67, "refractive_index_at_589_nm_by_polarisation": {"at 11° from a": 3.83, "along b": 2.86, "at 21° from c": 4.28}, "birefringence_at_long_wavelengths": 0.917, "birefringence_at_589_nm": 1.422, "abbe_number": null, "onset_of_direct_absorption_at_1_per_μm_eV": 1.57, "onset_above_band_gap_eV": 0.54, "onset_of_direct_absorption_at_10_per_μm_eV": 1.67, "direct_absorption_at_589_nm_per_μm": 43, "efficiency_of_an_ideal_solar_cell_0.5_μm_thick_by_direct_absorption_percent": 17.5}, "ground_state": {"method": "r²SCAN", "program": "dft", "energy_above_hull_meV_per_atom": 14, "magnetic_order": "none"}, "notes_on_the_results": {"notes": ["Every transition is moved up by 0.56 eV, which makes the least direct gap 1.57 eV, as in HSE06. The band gap in HSE06 is 1.03 eV, and without phonons nothing is absorbed between the two.", "The transition across r²SCAN's least direct gap, at a point near k = (0.26, 0.19, −0.44), is weak: its Kane energy 2|p|²/m is 0.98 eV, as a mean over polarisations. No transition at that point up to 3.0 eV higher has a mean Kane energy of 1 eV.", "The polarisations' onsets lie close together: their spread, from where one reaches 1 per μm to where all do, is 0.06 eV.", "Up to 9 eV, the mean ε₂, smoothed by 0.1 eV, has peaks of 16 at 2.0 eV and 7.5 at 5.5 eV.", "Light of 589 nm lies above the direct gap, so the index there is the real part of a complex one, which we haven't tested and which can change fast with the wavelength. The mean index doesn't rise from 656 nm to 486, where it is 4.48 and 2.87, so it has no Abbe number.", "Sunlight (AM1.5G) offers 46.8 mA/cm² above the band gap of 1.03 eV, of which a film 500 nm thick on a mirror, with no reflection at its front, absorbs 26.5 by direct transitions. With only the radiative loss of a perfect absorber with that gap, a film's efficiency would be 17.5%. With so indirect a gap a real film also absorbs with a phonon's help, as silicon does, and could be far more efficient."]}, "run_times": {"this_property": ["HSE06 single point with band energies (12 atoms, 64 k-points, bands at 9 k-points): 48 s on 16 vCPUs (AMD EPYC).", "r²SCAN single point with independent-particle optics, 2 runs (12 atoms, 140 k-points): 26 s (1 k-point for the optics, 18 empty bands) and 10 min (49 empty bands, k·p interpolation between the k-points) on 4 vCPUs (AMD EPYC).", "Together these used 55 vCPU-minutes."]}}